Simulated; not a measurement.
{"formula": "AgRhSe2", "space_group": "R-3m", "property": "spin–orbit splittings at the band edges", "method": {"name": "r²SCAN with spin–orbit coupling", "program": "dft", "known_error": "In our tests on 11 semiconductors with no atom heavier than tellurium, r²SCAN's split-off energies were typically 5% under the measured ones (in Carrier and Wei, arXiv:cond-mat/0403409), while its gaps are usually too narrow, and its spin splittings have had only one test against measurement (Sakano et al., arXiv:1205.3005)."}, "notes": ["The bands, and so the gap, were made self-consistent with spin–orbit coupling, with no atom moved.", "The crystal has an inversion, which with time reversal keeps every level twofold, so no band's spins are split.", "Coordinates of k are in the reciprocal axes of the conventional cell.", "The remaining notes are on the crystal's structure and ground state.", "r²SCAN puts Cu's and Ag's filled d levels too high, so such a compound's gap is typically 0.6 to 1.1 eV too narrow, and can close."], "structure": {"cell": {"a": 3.705, "c": 22.538}, "sites": [["Ag", "3a", 0, 0, 0], ["Rh", "3b", 0, 0, 0.5], ["Se", "6c", 0, 0, 0.1105]], "relaxed_in": "r²SCAN", "starting_structure": "a calculated one from the Alexandria database"}, "values": {"r²SCAN_gap_without_the_coupling_eV": 0.42, "r²SCAN_gap_with_the_coupling_eV": 0.32, "valence_top_at": "zone-boundary point k = (0, 0, 1.5)", "conduction_bottom_at": "near k = (0, 0.31, 0.89)", "valence_spin_splitting_meV": 0, "valence_spin_splitting_coefficient_α_eV_Å": 0, "conduction_spin_splitting_meV": 0, "conduction_spin_splitting_coefficient_α_eV_Å": 0}, "ground_state": {"method": "r²SCAN", "program": "dft", "energy_above_hull_meV_per_atom": 30, "magnetic_order": "none"}, "notes_on_the_results": {"notes": ["Without the coupling, neither edge is a threefold level that lies clear of the other bands, so no split-off energy is given."]}, "run_times": {"this_property": ["r²SCAN+SOC single point with band energies (4 atoms, 200 k-points, with a search for the band edges over many further k-points): 7 s on 16 vCPUs (AMD EPYC)."]}}